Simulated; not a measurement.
{"series": "on α-cristobalite SiO₂(101) with 4.9 single silanols per nm²: first GeCl₄ binds at O–H and loses Cl as HCl; then H₂O replaces the grafted group's Cl with OH, releasing HCl (three times); and in this step ZrL₄ binds at the grafted group's O–H and loses L as HL", "what_changes": "the ligand L", "about": "These values are gathered from the members' own records, and the series may have further members that aren't given here. A pair of members is compared in the methods that have both. The methods disagree on it if two put it in opposite orders, each by more than any stated margin, and it's otherwise too close to tell if one is within that margin. Signs are counted likewise. A percentage is null where the mean size is within the margin. Agreement between methods doesn't show that they're right.", "quantities": [{"quantity": "the adsorption energy, in eV", "methods_and_checks": ["Plane-wave PAW DFT on slabs in VASP 6.6.1, with no zero-point terms. A learned potential proposed the structures, r²SCAN+rVV10 converged them, and any other method is a single point on those. This sort of step missed our check against measurements. Against 4 measured apparent activation energies, of silanes with silica's OH and of water with Al–CH₃, with zero-point terms added, r²SCAN+rVV10 was off by 0.27 eV on average (31% of their mean size), and too low in 2. On the same structures the error was 0.26 eV (30%) in HSE06-D3(BJ), 0.28 eV (33%) in rev-vdW-DF2, 0.48 eV (56%) in RPBE. Of 5 differences over 0.3 eV between those cases, r²SCAN+rVV10 had the right sign in 3, and was off by 0.45 eV (55%) on average. One reference was measured in supercritical CO₂, and one is our slope through two measured rates. No barrier of a metal precursor, or on a nitride, was checked. As a rough test of energies, one molecule's ligand exchanges in r²SCAN+rVV10 released this share of a whole cycle's measured heat, which includes the film's condensation: 72% for Al₂O₃. These checks, and any counts of repeated searches, are from calculations in our DFT code, another code. On our DFT code's structures for 81 cases, VASP's barriers and energies differed from that code's by a mean 0.016 eV in r²SCAN+rVV10 (1.4% of their mean size), by 0.009 eV or less in HSE06-D3(BJ) and RPBE (under 1%), and by 0.031 eV in rev-vdW-DF2 (3%). In the 38 quickest of 64 cases that were repeated whole, r²SCAN+rVV10's values differed by a median 0.013 eV (1%). But three of those searches ended with another path or site, and had values up to fourfold, or 1.5 eV, apart. RPBE has no dispersion term, so can put a state that dispersion binds, as it does a large adsorbed molecule, far too high. The methods' agreement is therefore also counted without it. A value “on a cluster” is a hybrid's on the slab, corrected to the named method on a cluster that is cut from it, and so isn't independent of that hybrid's."], "members": [{"member": "Cl", "note": "Its own record lists a doubt.", "r²SCAN+rVV10": -1.57, "HSE06-D3(BJ)": -1.59, "rev-vdW-DF2": -1.36, "RPBE": -0.05, "ωB97M-V on a cluster": -1.77}, {"member": "NMe₂", "r²SCAN+rVV10": -1.65, "HSE06-D3(BJ)": -1.53, "rev-vdW-DF2": -1.52, "RPBE": 0.11, "ωB97M-V on a cluster": -1.55}], "agreement": {"margin": 0.03, "all methods but RPBE and ωB97M-V on a cluster": {"on_each_member's_sign": {"agree": 2, "disagree": 0}, "on_each_pair's_order": {"agree": 0, "disagree": 1}}, "all methods": {"on_each_member's_sign": {"agree": 1, "disagree": 1}, "on_each_pair's_order": {"agree": 0, "disagree": 1}}, "HSE06-D3(BJ) against r²SCAN+rVV10": {"on_each_member's_sign": {"agree": 2, "disagree": 0}, "on_each_pair's_order": {"agree": 0, "disagree": 1}, "mean_difference": 0.05, "mean_absolute_difference_as_percent_of_the_mean_size": 4.3, "mean_absolute_difference_in_changes_between_members_as_percent_of_their_mean_size": 175.0}, "rev-vdW-DF2 against r²SCAN+rVV10": {"on_each_member's_sign": {"agree": 2, "disagree": 0}, "on_each_pair's_order": {"agree": 1, "disagree": 0}, "mean_difference": 0.17, "mean_absolute_difference_as_percent_of_the_mean_size": 10.6, "mean_absolute_difference_in_changes_between_members_as_percent_of_their_mean_size": 100.0}, "RPBE against r²SCAN+rVV10": {"on_each_member's_sign": {"agree": 1, "disagree": 1}, "on_each_pair's_order": {"agree": 0, "disagree": 1}, "mean_difference": 1.64, "mean_absolute_difference_as_percent_of_the_mean_size": 101.9, "mean_absolute_difference_in_changes_between_members_as_percent_of_their_mean_size": 300.0}, "ωB97M-V on a cluster against r²SCAN+rVV10": {"on_each_member's_sign": {"agree": 2, "disagree": 0}, "on_each_pair's_order": {"agree": 0, "disagree": 1}, "mean_difference": -0.05, "mean_absolute_difference_as_percent_of_the_mean_size": 9.3, "mean_absolute_difference_in_changes_between_members_as_percent_of_their_mean_size": 375.0}}}, {"quantity": "the reaction energy, in eV", "methods_and_checks": ["Plane-wave PAW DFT on slabs in VASP 6.6.1, with no zero-point terms. A learned potential proposed the structures, r²SCAN+rVV10 converged them, and any other method is a single point on those. This sort of step missed our check against measurements. Against 4 measured apparent activation energies, of silanes with silica's OH and of water with Al–CH₃, with zero-point terms added, r²SCAN+rVV10 was off by 0.27 eV on average (31% of their mean size), and too low in 2. On the same structures the error was 0.26 eV (30%) in HSE06-D3(BJ), 0.28 eV (33%) in rev-vdW-DF2, 0.48 eV (56%) in RPBE. Of 5 differences over 0.3 eV between those cases, r²SCAN+rVV10 had the right sign in 3, and was off by 0.45 eV (55%) on average. One reference was measured in supercritical CO₂, and one is our slope through two measured rates. No barrier of a metal precursor, or on a nitride, was checked. As a rough test of energies, one molecule's ligand exchanges in r²SCAN+rVV10 released this share of a whole cycle's measured heat, which includes the film's condensation: 72% for Al₂O₃. These checks, and any counts of repeated searches, are from calculations in our DFT code, another code. On our DFT code's structures for 81 cases, VASP's barriers and energies differed from that code's by a mean 0.016 eV in r²SCAN+rVV10 (1.4% of their mean size), by 0.009 eV or less in HSE06-D3(BJ) and RPBE (under 1%), and by 0.031 eV in rev-vdW-DF2 (3%). In the 38 quickest of 64 cases that were repeated whole, r²SCAN+rVV10's values differed by a median 0.013 eV (1%). But three of those searches ended with another path or site, and had values up to fourfold, or 1.5 eV, apart. RPBE has no dispersion term, so can put a state that dispersion binds, as it does a large adsorbed molecule, far too high. The methods' agreement is therefore also counted without it. A value “on a cluster” is a hybrid's on the slab, corrected to the named method on a cluster that is cut from it, and so isn't independent of that hybrid's."], "members": [{"member": "Cl", "note": "Its own record lists a doubt. In RPBE another of its products lies lower.", "r²SCAN+rVV10": -0.61, "HSE06-D3(BJ)": -0.65, "rev-vdW-DF2": -0.5, "RPBE": 0.39}, {"member": "NMe₂", "note": "In RPBE another of its products lies lower.", "r²SCAN+rVV10": -1.58, "HSE06-D3(BJ)": -1.57, "rev-vdW-DF2": -1.4, "RPBE": -0.37}], "agreement": {"margin": 0.03, "all methods but RPBE": {"on_each_member's_sign": {"agree": 2, "disagree": 0}, "on_each_pair's_order": {"agree": 1, "disagree": 0}}, "all methods": {"on_each_member's_sign": {"agree": 1, "disagree": 1}, "on_each_pair's_order": {"agree": 1, "disagree": 0}}, "HSE06-D3(BJ) against r²SCAN+rVV10": {"on_each_member's_sign": {"agree": 2, "disagree": 0}, "on_each_pair's_order": {"agree": 1, "disagree": 0}, "mean_difference": -0.015, "mean_absolute_difference_as_percent_of_the_mean_size": 2.3, "mean_absolute_difference_in_changes_between_members_as_percent_of_their_mean_size": 5.2}, "rev-vdW-DF2 against r²SCAN+rVV10": {"on_each_member's_sign": {"agree": 2, "disagree": 0}, "on_each_pair's_order": {"agree": 1, "disagree": 0}, "mean_difference": 0.145, "mean_absolute_difference_as_percent_of_the_mean_size": 13.2, "mean_absolute_difference_in_changes_between_members_as_percent_of_their_mean_size": 7.2}, "RPBE against r²SCAN+rVV10": {"on_each_member's_sign": {"agree": 1, "disagree": 1}, "on_each_pair's_order": {"agree": 1, "disagree": 0}, "mean_difference": 1.1, "mean_absolute_difference_as_percent_of_the_mean_size": 100.9, "mean_absolute_difference_in_changes_between_members_as_percent_of_their_mean_size": 21.6}}}]}